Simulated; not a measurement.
{"formula": "Al2CS", "space_group": "I-42d", "property": "Seebeck coefficient against doping and temperature", "of": {"carriers": "electrons"}, "method": {"name": "Boltzmann equation at a constant relaxation time, on r²SCAN's bands with spin–orbit coupling", "program": "The DFT code and BoltzTraP2 26.3.1"}, "notes": ["BoltzTraP2 interpolated the bands from 321 k-points that symmetry leaves distinct, and misses further points near the edges by about 1 meV.", "Each mass is that of one parabolic band with as many electrons and the same conductivity or Seebeck coefficient.", "The values without an axis are for grains of all orientations side by side.", "While one sign of carrier conducts, the coefficient depends on how the relaxation time changes with energy, and not on its length. The second set of values has scattering in proportion to the density of states, which in doped crystals missed measurements by more, nearly always falling short, and sometimes had the wrong sign.", "Doping only moves the Fermi level in the static crystal's bands, which is crude at 10²¹ per cm³. Phonon drag and polarons are left out, and whether the crystal can be so doped or so heated isn't calculated.", "The remaining notes are on the crystal's structure and ground state.", "The gap in r²SCAN is typically 20 to 30% too narrow, by our tests."], "caution": "Some of these results are doubtful; see the notes after them.", "values": {"net_doping_per_cm3": [1e+18, 1e+19, 1e+20, 1e+21], "seebeck_coefficient_microvolt_per_K": {"300 K": [-356, -171, -53, null], "600 K": [-452, -259, -114, null], "900 K": [-522, -328, -166, null]}, "seebeck_coefficient_with_scattering_by_density_of_states_microvolt_per_K": {"300 K": [-307, -131, -19, null], "600 K": [-394, -203, -46, null], "900 K": [-446, -251, -80, null]}, "seebeck_coefficient_by_axis_microvolt_per_K": {"a": {"300 K": [-356, -170, -52, null], "600 K": [-450, -257, -109, null], "900 K": [-518, -324, -161, null]}, "c": {"300 K": [-358, -173, -58, null], "600 K": [-459, -267, -128, null], "900 K": [-538, -344, -184, null]}}, "conductivity_over_relaxation_time_1e18_per_ohm_m_s": {"300 K": [0.084, 0.83, 7.7, null], "600 K": [0.081, 0.81, 7.6, null], "900 K": [0.078, 0.78, 7.5, null]}, "conductivity_over_relaxation_time_by_axis_1e18_per_ohm_m_s": {"a": {"300 K": [0.1, 0.99, 9.1, null], "600 K": [0.096, 0.95, 8.8, null], "900 K": [0.091, 0.91, 8.5, null]}, "c": {"300 K": [0.052, 0.52, 5.1, null], "600 K": [0.052, 0.51, 5.2, null], "900 K": [0.052, 0.53, 5.4, null]}}, "fermi_level_above_the_conduction_band_bottom_eV": {"300 K": [-0.04, 0.04, 0.21, null], "600 K": [-0.14, -0.01, 0.2, null], "900 K": [-0.26, -0.08, 0.16, null]}, "conductivity_mass_in_electron_masses": {"300 K": [0.34, 0.34, 0.36, null], "600 K": [0.35, 0.35, 0.37, null], "900 K": [0.36, 0.36, 0.38, null]}, "seebeck_mass_in_electron_masses": {"300 K": [0.34, 0.34, 0.39, null], "600 K": [0.36, 0.37, 0.45, null], "900 K": [0.42, 0.43, 0.51, null]}, "highest_power_factor_over_relaxation_time_1e10_W_per_m_K2_s": {"300 K": 4.5, "600 K": 16, "900 K": 31}, "doping_at_that_power_factor_per_cm3": {"300 K": 4e+20, "600 K": 4e+20, "900 K": 5e+20}, "seebeck_coefficient_at_that_power_factor_microvolt_per_K": {"300 K": -42, "600 K": -72, "900 K": -95}, "with_a_coefficient_of_at_least_100_microvolt_per_K": {"highest_power_factor_over_relaxation_time_1e10_W_per_m_K2_s": {"300 K": 2.5, "600 K": 12, "900 K": 31}, "doping_at_that_power_factor_per_cm3": {"300 K": 2e+19, "600 K": 2e+20, "900 K": 4e+20}, "seebeck_coefficient_at_that_power_factor_microvolt_per_K": {"300 K": -131, "600 K": -100, "900 K": -101}}, "gap_of_these_bands_eV": 2.06}, "structure": {"cell": {"a": 5.015, "c": 9.68}, "sites": [["Al", "8d", 0.1762, 0.25, 0.125], ["C", "4a", 0, 0, 0], ["S", "4b", 0, 0, 0.5]], "relaxed_in": "r²SCAN", "starting_structure": "a calculated one from the Open Quantum Materials Database"}, "ground_state": {"method": "r²SCAN", "program": "dft", "energy_above_hull_meV_per_atom": 0, "magnetic_order": "none"}, "notes_on_the_results": {"notes": ["The bands have a gap of 2.06 eV, against a gap of 2.07 eV without spin–orbit coupling.", "Within 0.3 eV of their bottom, the conduction bands have minima at Γ (one valley) and at the zone-boundary point k = (0, 0, 1) (one valley, shared by 2 bands, 0.27 eV higher). Here k is in the reciprocal axes of the conventional cell. Valleys with a barrier of under 15 meV between them count as one.", "A null Seebeck coefficient at one doping is where the Fermi level would lie over 0.5 eV beyond the gap, which wasn't calculated.", "The highest power factor is sought among the dopings of 10¹⁷ to 10²¹ per cm³ that give the coefficient the carriers' own sign, and leave the Fermi level within 0.5 eV of the gap. At 300, 600 and 900 K its coefficient is under 100 μV/K in size, so the carriers' own conduction of heat would leave a poor thermoelectric."], "on_the_method": {"known_error": "In our only tests with gaps over 1 eV in r²SCAN, on three oxides and TiCoSb, whose gaps reach 2.2 eV, it fell short of all 14 measured coefficients, typically by a third."}}, "run_times": {"this_property": ["r²SCAN+SOC single point with band energies, 3 runs (8 atoms, 75 k-points): from 7 s (bands at 48 k-points) to 15 s (bands at 142 k-points) on 16 vCPUs (AMD EPYC), summing to 36 s.", "BoltzTraP2, band interpolation and Boltzmann transport (8 atoms, 12 bands, 321 irreducible k-points): 9 s on 4 vCPUs (Intel Xeon).", "BoltzTraP2, band interpolation and search for valleys (8 atoms, 12 bands, 321 irreducible k-points): 4 s on 4 vCPUs (AMD EPYC).", "Together these used 10 vCPU-minutes."]}}